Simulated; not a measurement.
{"film": "amorphous In–Ga–Zn oxide (In:Ga:Zn = 1:2:1)", "defect": "one added H", "series": "Added H atoms in amorphous In–Ga–Zn oxide (In:Ga:Zn = 1:2:1), from site to site", "method": "Plane-wave PAW DFT in our DFT code, at the one k-point (¼, ¼, ¼) and at the film's own fixed lattice. r²SCAN found the structures, with the middle of a smooth cutoff at 330 eV in the searches and then at 540 eV. HSE06, DD-PBE0 and HISS are single points at those structures, at 510 eV. DD-PBE0 has 1/ε∞ = 0.287 of exact exchange, by the film's calculated ε∞, and HISS is a double range-separated hybrid. An even number of electrons was relaxed without spin, and then tested for a lower magnetic state in r²SCAN, but in the hybrids only at saddles with a narrow gap. \"HSE06, relaxed\" is no single point, but has each structure converged again in HSE06. At each charge DFT relaxed starting structures about the site, and for a full shell that stayed there a learned potential proposed more. The lowest form at the site was taken, which needn't be the lowest in the cell. Where hops were searched, it then settled, step by step, into any lower minimum that it reaches with its electrons kept, either over less than 0.2 eV or, if that minimum is no hop away, by a way no higher than its lowest hop. Values are for the settled form unless they say otherwise. H was searched throughout one sphere, of radius 3.5 Å about an O, so its forms lie at different places. At +1 it's a hydroxyl. At −1 it was searched as H⁻ on metal, and separately as a hydroxyl beside two electrons that metals trap within 4.2 Å of the H, and a level takes the lower of those in each method unless it says otherwise. That second search mostly began by drawing two metals together as the O between them made way. It had no learned potential, hops or settling, so how fast its form arises is unknown, and charge 0 wasn't started from it. A hop moves an O or H by over 1.5 Å to another site, or changes what an H is bonded to. It keeps any trapped electrons at every minimum and saddle on its way, and in r²SCAN has a barrier back of at least 0.15 eV. Its barrier is r²SCAN's highest saddle over the start, with no zero-point energy or correction for images. Where it has several, those within 0.1 eV of that one were tested too, and some lower ones, as where its prefactor is large. Its rate adds the waiting time over any of them that lengthens the wait by a quarter or more in some method. An untested one may still be the slowest. A rate is along that one way, and counts no time in any minimum but the start. A hop's end may fall further. A single hop may be undone, so these aren't the activation energies of diffusion. Climbing-image nudged elastic bands (NEBs) ran towards the likeliest neighbouring minima. A saddle was sought at each hump, and any that converged was relaxed down both sides, until saddles, or NEBs with no hump, joined the two ends, or a few rounds had run. The lowest hops found are given, with each sort of end in turn. Rates are from harmonic transition-state theory with quantum modes and no thermal expansion, times Skodje and Truhlar's tunnelling factor for a parabolic barrier. A prefactor is one saddle's rate divided by exp(−barrier/kT), so it includes the zero-point energy, which the barrier leaves out. Every method's rate has r²SCAN's prefactor, in which any other mode within 15 cm⁻¹ of zero counts as 15. The modes are the whole cell's, at the lower cutoff. Structures and charges are r²SCAN's. In, Ga and Zn count as bonded to O within 2.65, 2.35 and 2.5 Å, and to H within 2.45, 2.2 and 2.25. A bond to O is broken or made if it passes that by 0.15 Å on both sides. Coordinates are in Å from the O, the vacant site, the H or the middle of two H.", "film's_making": "The film is modelled by 8 cubic, periodic and stoichiometric cells of 171 atoms, with no surface and no hydrogen of their own. A learned potential cooled each from a melt, at 10 K/ps from 1,900 to 700 K, at no pressure. r²SCAN relaxed the cells to zero pressure, though a cube keeps a shear stress of about 1 GPa, and aged them: it put a vacancy (neutral, and +2) or a proton at each O, or a hydride beside each metal atom, relaxed, undid that and relaxed again, and kept any form that was over 0.04 eV lower with no O–O or metal–metal bond. A wider search can still find lower ones. A sputtered or ALD film isn't made so, and its structure may differ.", "known_errors": "At 34 sites r²SCAN's search was repeated with twice the effort and another seed. Of their 50 lowest barriers, 37 stayed within 0.05 eV. The rest moved by a median of 24%, and three several-fold, mostly as the defect began in another form. At the full cutoff and with opposite finite differences, 12 hops' r²SCAN prefactors moved by 0.08 of a decade (root mean square; 20%), but the harmonic approximation itself wasn't tested. Converged again in cells eight times as large, in r²SCAN at the lower cutoff, 61 barriers moved by 0.10 eV (root mean square; 12% of their mean), and most where the defect rearranges the film widely. Nine more had saddles whose filled level lay over r²SCAN's conduction edge or within 0.3 eV of it, and at least four of those ionised. Even with their electrons kept at the defect, the nine fell by 25% on average (17% in HSE06 at those structures), and two by over 75%. At the same structures, 31 r²SCAN barriers differed in VASP by 0.05 eV (root mean square; 6%). Against the RPA at the same structures, 36 barriers of defects with H were on average 12% lower in r²SCAN, and 7 to 8% in HSE06 and DD-PBE0, while HISS's scattered by 12%. For 24 of bare vacancies, the root mean square difference was 5% in HSE06 and DD-PBE0, 10% in r²SCAN and 14% in HISS. ", "lab_check": "We found no measurement of single hops in a film, or of H⁻'s, so only H⁺'s long-range diffusion was tested. For H⁺ in crystalline In₂O₃, HSE06's diffusivity at 450 °C was 6 times the measured one, within our bar of 30 times, but its activation energy was 44% (0.21 eV) too high, which misses our bar of 25%. In amorphous InGaZnO₄, HSE06's diffusivity (a geometric mean of eight cells) was off from four measured ones by a factor of 12 (from the logarithms' root mean square), within the bar of 30, being about 12 times too low at 100 °C and 19 times too high at 400. Its activation energy was 54% (0.44 eV) over the slope through those four, which misses the bar of 25%, and the other methods' were 46 to 68% over. The search was widened after the first comparison, in which HSE06 had a factor of 14 and 61%. The four are from one study, by way of a later paper's figure, of films rich in H whose ratio we took to be 1:1:1, and don't lie on one line: deuterium's slope up to 200 °C is 0.89 eV, and H's from 300 °C is 1.29. In crystalline ZnO, where we set no bar as measured slopes disagree, HSE06's diffusivity at 300 °C was about 85 times two measured ones, which traps may lower. Models of films' anneals and transistors' drift that were built on like calculations have missed their tests against measurements.", "cell": {"atoms": "In18 Ga36 Zn18 O99", "side_Å": 13.03, "film's_density_g/cm³": 5.66}, "site": "cell 5, site 157, an O that was chosen at random, apart from its cell's others", "charges": [{"charge": "+1", "start": {"hydrogen_is": "a hydroxyl", "hydrogen": [{"nearest_O_Å": 0.983, "next_O_Å": 1.79, "between_those_O_Å": 2.7, "nearest_O's_metals": "Zn at 2.06 Å (4 O), In at 2.20 Å (6 O), In at 2.32 Å (6 O)", "Bader_charge_e": 0.59}]}, "search": "19 relaxations at neighbouring places, 42 NEBs and 62 saddles", "hops": [{"hop": "the proton moves to another O", "saddles_on_the_way": 2, "at_the_highest": "H turns on its O", "H_moves_Å": [2.94], "film's_change": {"furthest_move": "Zn by 0.55 Å", "move_over_0.5_Å": "1 Zn"}, "saddle": {"its_unstable_mode_moves_most": "H", "hydrogen": [{"nearest_O_Å": 0.961, "next_O_Å": 1.88, "between_those_O_Å": 2.84, "nearest_O's_metals": "In at 2.14 Å (6 O), In at 2.15 Å (6 O)", "Bader_charge_e": 0.56}], "atoms_within_3.5_Å_of_the_moving_H_xyz": "H 0.00 0.00 0.00; O 0.52 -0.58 0.56; O -0.91 1.13 -1.19; Zn -1.20 1.57 0.68; Ga 0.27 0.03 -2.24; O -2.16 0.24 1.55; In 1.24 -2.45 -0.17; O 1.91 0.84 -1.85; In 1.73 -0.22 2.29; O 0.54 -1.79 -2.23; O -0.24 3.09 1.14; O -0.71 -3.35 -0.40", "imaginary_wavenumber_cm⁻¹": 412}, "end": {"hydrogen_is": "a hydroxyl", "hydrogen": [{"nearest_O_Å": 0.994, "next_O_Å": 1.8, "between_those_O_Å": 2.63, "nearest_O's_metals": "Ga at 1.94 Å (4 O), Ga at 1.98 Å (5 O), Zn at 2.33 Å (4 O)", "Bader_charge_e": 0.61}]}, "end_over_the_start_eV": {"r²SCAN": 0.5, "HSE06": 0.54, "DD-PBE0": 0.55, "HISS": 0.58, "HSE06, relaxed": 0.54}, "barrier_eV": {"r²SCAN": 0.72, "HSE06": 0.74, "DD-PBE0": 0.73, "HISS": 0.72, "HSE06, relaxed": 0.74}, "barrier's_range_across_methods": {"eV": 0.03, "percent_of_their_mean": 4}, "zero-point_change_eV": -0.03, "other_saddles_that_slow_it": [{"over_r²SCAN's_highest_eV": {"r²SCAN": -0.13, "HSE06": -0.1, "DD-PBE0": -0.08, "HISS": 0.0}, "imaginary_wavenumber_cm⁻¹": 829, "zero-point_change_eV": -0.12, "prefactor_THz": {"100 °C": 470.0, "250 °C": 190.0, "400 °C": 110.0}}], "rates": {"100 °C": {"prefactor_THz": 38.0, "log10_of_the_rate_per_second": {"r²SCAN": 3.8, "HSE06": 3.5, "DD-PBE0": 3.6, "HISS": 3.9, "HSE06, relaxed": 3.5}, "range_in_decades": 0.4, "H's_rate_over_D's": 1.5}, "250 °C": {"prefactor_THz": 36.0, "log10_of_the_rate_per_second": {"r²SCAN": 6.6, "HSE06": 6.4, "DD-PBE0": 6.5, "HISS": 6.6, "HSE06, relaxed": 6.4}, "range_in_decades": 0.2, "H's_rate_over_D's": 1.4}, "400 °C": {"prefactor_THz": 37.0, "log10_of_the_rate_per_second": {"r²SCAN": 8.1, "HSE06": 8.0, "DD-PBE0": 8.0, "HISS": 8.1, "HSE06, relaxed": 8.0}, "range_in_decades": 0.2, "H's_rate_over_D's": 1.4}}, "notes": ["Its rates, and H's over D's (in r²SCAN), count the other saddle given too, while the barrier and the prefactor beside them are those of r²SCAN's highest alone. A height over it is from single points at both saddles, as the search left them, with spin tested only at a narrow gap. Relaxed HSE06 takes HSE06's."]}, {"hop": "the proton moves to another O", "saddles_on_the_way": 1, "H_moves_Å": [2.06], "film's_change": {"furthest_move": "In by 0.54 Å", "move_over_0.5_Å": "1 In", "bonds_broken": "1 In–O", "bonds_made": "1 In–O and 2 Ga–O"}, "saddle": {"its_unstable_mode_moves_most": "H", "hydrogen": [{"nearest_O_Å": 1.192, "next_O_Å": 1.3, "between_those_O_Å": 2.43, "nearest_O's_metals": "Zn at 2.02 Å (4 O), In at 2.11 Å (5 O), In at 2.29 Å (6 O)", "Bader_charge_e": 0.59}], "atoms_within_3.5_Å_of_the_moving_H_xyz": "H 0.00 0.00 0.00; O 1.09 0.20 0.44; O -1.12 -0.64 -0.09; In -0.34 -0.80 1.92; In 1.79 -0.47 -1.43; O 0.00 0.38 -2.48; Zn -2.61 0.65 0.03; O -0.64 1.25 2.40; O 1.29 -2.41 -0.98; In -0.77 -2.78 -0.69; Zn -0.37 2.79 1.24; Zn 2.41 1.37 1.41; O -0.16 -2.85 1.46; Ga -1.69 -0.40 -2.74; O 1.46 3.00 0.50; O -2.22 2.48 0.58", "imaginary_wavenumber_cm⁻¹": 1101}, "end": {"hydrogen_is": "a hydroxyl", "hydrogen": [{"nearest_O_Å": 0.969, "next_O_Å": 2.15, "between_those_O_Å": 2.72, "nearest_O's_metals": "Zn at 2.05 Å (5 O), In at 2.16 Å (5 O), In at 2.29 Å (6 O)", "Bader_charge_e": 0.57}]}, "end_over_the_start_eV": {"r²SCAN": 0.2, "HSE06": 0.27, "DD-PBE0": 0.31, "HISS": 0.43, "HSE06, relaxed": 0.27}, "barrier_eV": {"r²SCAN": 0.76, "HSE06": 0.77, "DD-PBE0": 0.81, "HISS": 0.89, "HSE06, relaxed": 0.77}, "barrier's_range_across_methods": {"eV": 0.14, "percent_of_their_mean": 17}, "zero-point_change_eV": -0.15, "rates": {"100 °C": {"prefactor_THz": 1700.0, "log10_of_the_rate_per_second": {"r²SCAN": 5.0, "HSE06": 4.8, "DD-PBE0": 4.4, "HISS": 3.2, "HSE06, relaxed": 4.8}, "range_in_decades": 1.8, "H's_rate_over_D's": 5.8}, "250 °C": {"prefactor_THz": 360.0, "log10_of_the_rate_per_second": {"r²SCAN": 7.3, "HSE06": 7.1, "DD-PBE0": 6.8, "HISS": 5.9, "HSE06, relaxed": 7.1}, "range_in_decades": 1.3, "H's_rate_over_D's": 3.2}, "400 °C": {"prefactor_THz": 180.0, "log10_of_the_rate_per_second": {"r²SCAN": 8.6, "HSE06": 8.4, "DD-PBE0": 8.2, "HISS": 7.6, "HSE06, relaxed": 8.5}, "range_in_decades": 1.0, "H's_rate_over_D's": 2.5}}}, {"hop": "the proton moves to another O", "saddles_on_the_way": 2, "H_moves_Å": [2.95], "film's_change": {"furthest_move": "O by 0.59 Å", "move_over_0.5_Å": "2 O", "bonds_broken": "1 Zn–O", "bonds_made": "2 Ga–O and 1 Zn–O"}, "saddle": {"its_unstable_mode_moves_most": "H", "hydrogen": [{"nearest_O_Å": 1.21, "next_O_Å": 1.28, "between_those_O_Å": 2.43, "nearest_O's_metals": "Ga at 1.90 Å (4 O), Ga at 2.06 Å (5 O), In at 2.22 Å (6 O)", "Bader_charge_e": 0.6}], "atoms_within_3.5_Å_of_the_moving_H_xyz": "H 0.00 0.00 0.00; O -0.35 -1.11 -0.34; O 0.84 0.95 0.16; In 1.87 -1.04 -0.35; Ga -1.96 -1.31 0.63; Ga 0.79 1.51 -1.87; O 1.08 -0.33 -2.36; Zn -0.31 2.64 0.59; O -1.23 -0.98 2.34; Ga -0.41 -1.56 -2.35; O -1.68 1.78 1.60; O -2.92 -0.02 -0.28; O -0.60 2.67 -1.29; O 2.31 -0.87 1.89; In 2.12 1.24 2.19", "imaginary_wavenumber_cm⁻¹": 1054}, "end": {"hydrogen_is": "a hydroxyl", "hydrogen": [{"nearest_O_Å": 0.984, "next_O_Å": 1.95, "between_those_O_Å": 2.74, "nearest_O's_metals": "Ga at 1.96 Å (4 O), Ga at 2.14 Å (5 O), In at 2.27 Å (6 O)", "Bader_charge_e": 0.59}]}, "end_over_the_start_eV": {"r²SCAN": 0.64, "HSE06": 0.68, "DD-PBE0": 0.71, "HISS": 0.8, "HSE06, relaxed": 0.68}, "barrier_eV": {"r²SCAN": 0.86, "HSE06": 0.94, "DD-PBE0": 0.99, "HISS": 1.15, "HSE06, relaxed": 0.94}, "barrier's_range_across_methods": {"eV": 0.29, "percent_of_their_mean": 30}, "zero-point_change_eV": -0.17, "other_saddles_that_slow_it": [{"over_r²SCAN's_highest_eV": {"r²SCAN": -0.13, "HSE06": -0.19, "DD-PBE0": -0.25, "HISS": -0.44}, "imaginary_wavenumber_cm⁻¹": 412, "zero-point_change_eV": -0.03, "prefactor_THz": {"100 °C": 38.0, "250 °C": 36.0, "400 °C": 37.0}}], "rates": {"100 °C": {"prefactor_THz": 910.0, "log10_of_the_rate_per_second": {"r²SCAN": 3.3, "HSE06": 2.3, "DD-PBE0": 1.6, "HISS": -0.6, "HSE06, relaxed": 2.2}, "range_in_decades": 3.8, "H's_rate_over_D's": 2.9}, "250 °C": {"prefactor_THz": 240.0, "log10_of_the_rate_per_second": {"r²SCAN": 6.0, "HSE06": 5.3, "DD-PBE0": 4.8, "HISS": 3.3, "HSE06, relaxed": 5.3}, "range_in_decades": 2.7, "H's_rate_over_D's": 2.3}, "400 °C": {"prefactor_THz": 120.0, "log10_of_the_rate_per_second": {"r²SCAN": 7.5, "HSE06": 7.0, "DD-PBE0": 6.7, "HISS": 5.5, "HSE06, relaxed": 7.0}, "range_in_decades": 2.1, "H's_rate_over_D's": 1.9}}, "notes": ["Its rates, and H's over D's (in r²SCAN), count the other saddle given too, while the barrier and the prefactor beside them are those of r²SCAN's highest alone. A height over it is from single points at both saddles, as the search left them, with spin tested only at a narrow gap. Relaxed HSE06 takes HSE06's."]}]}, {"charge": "−1", "start": {"hydrogen_is": "H on metal", "hydrogen": [{"nearest_O_Å": 2.604, "its_metals": "Ga at 1.53 Å (3 O)", "Bader_charge_e": -0.34}]}, "search": "59 relaxations at neighbouring places, 37 NEBs and 37 saddles", "ionising": "It can give electrons to the conduction band, as it becomes a hydroxyl. In r²SCAN the lowest such way found has its top 2.04 eV over the start. That is only an upper bound, and has no rate, since the band lies well over its true edge at this k-point.", "hops": [{"hop": "from H on metal to a hydroxyl", "saddles_on_the_way": 2, "H_moves_Å": [1.28], "film's_change": {"furthest_move": "Zn by 0.76 Å", "move_over_0.5_Å": "2 Zn, 3 O, 1 In and 1 Ga", "bonds_broken": "1 In–O, 2 Ga–O and 1 Zn–O", "bonds_made": "1 Ga–O and 3 Zn–O"}, "saddle": {"its_unstable_mode_moves_most": "H", "hydrogen": [{"nearest_O_Å": 1.29, "next_O_Å": 2.58, "between_those_O_Å": 2.98, "nearest_O's_metals": "Ga at 1.93 Å (4 O), Ga at 1.93 Å (5 O), In at 2.38 Å (5 O)", "Bader_charge_e": 0.2}], "atoms_within_3.5_Å_of_the_moving_H_xyz": "H 0.00 0.00 0.00; O -0.28 0.55 -1.13; Ga 1.05 -0.95 1.15; Ga 1.16 1.80 -1.36; O 2.05 -1.29 -0.90; Ga -2.18 0.90 -1.07; O -2.28 1.29 0.77; O -2.57 -0.89 -0.38; Zn -2.09 -0.45 1.81; In 0.79 -1.02 -2.57; O 2.82 0.01 1.44; O 2.21 2.36 -0.04; O -1.21 -2.28 2.12; O 1.38 -2.91 1.07; O 1.77 0.81 -2.78", "imaginary_wavenumber_cm⁻¹": 1212}, "end": {"hydrogen_is": "a hydroxyl", "hydrogen": [{"nearest_O_Å": 1.014, "next_O_Å": 2.61, "between_those_O_Å": 2.8, "nearest_O's_metals": "Ga at 1.96 Å (4 O), Ga at 1.97 Å (5 O), In at 2.51 Å (5 O)", "Bader_charge_e": 0.52}], "trapped_electrons": {"of_the_highest_filled_level": "Ga with 3 O has 32% (and gains 1.00 e)"}}, "end_over_the_start_eV": {"r²SCAN": 0.93, "HSE06": 0.97, "DD-PBE0": 1.05, "HISS": 1.3}, "barrier_eV": {"r²SCAN": 1.13, "HSE06": 1.23, "DD-PBE0": 1.32, "HISS": 1.6, "HSE06, relaxed": 1.23}, "barrier's_range_across_methods": {"eV": 0.47, "percent_of_their_mean": 36}, "zero-point_change_eV": -0.14, "rates": {"100 °C": {"prefactor_THz": 2600.0, "log10_of_the_rate_per_second": {"r²SCAN": 0.1, "HSE06": -1.3, "DD-PBE0": -2.5, "HISS": -6.2, "HSE06, relaxed": -1.1}, "range_in_decades": 6.3, "H's_rate_over_D's": 2.3}, "250 °C": {"prefactor_THz": 930.0, "log10_of_the_rate_per_second": {"r²SCAN": 4.1, "HSE06": 3.1, "DD-PBE0": 2.2, "HISS": -0.4, "HSE06, relaxed": 3.2}, "range_in_decades": 4.5, "H's_rate_over_D's": 1.9}, "400 °C": {"prefactor_THz": 580.0, "log10_of_the_rate_per_second": {"r²SCAN": 6.3, "HSE06": 5.5, "DD-PBE0": 4.9, "HISS": 2.8, "HSE06, relaxed": 5.6}, "range_in_decades": 3.5, "H's_rate_over_D's": 1.7}}, "notes": ["At the end, in r²SCAN, the highest filled level lies over the conduction edge or within 0.3 eV of it, so in a larger cell the band may take its electrons.", "At the end, relaxing in HSE06 led to another structure, with a move of 0.6 Å, so that has no value."]}, {"hop": "H moves among the metals", "saddles_on_the_way": 2, "H_moves_Å": [3.3], "film's_change": {"furthest_move": "O by 1.38 Å", "move_over_0.5_Å": "10 O, 3 In, 2 Zn and 3 Ga", "bonds_broken": "4 In–O, 3 Ga–O and 1 Zn–O", "bonds_made": "2 In–O, 6 Ga–O and 4 Zn–O"}, "saddle": {"its_unstable_mode_moves_most": "H", "hydrogen": [{"nearest_O_Å": 2.324, "its_metals": "Ga at 1.65 Å (4 O), In at 2.13 Å (5 O)", "Bader_charge_e": -0.45}], "atoms_within_3.5_Å_of_the_moving_H_xyz": "H 0.00 0.00 0.00; Ga 1.02 0.24 1.28; In 0.75 0.54 -1.92; O 2.29 0.12 -0.40; O -0.60 -0.40 2.28; O -0.25 2.23 -0.85; O -2.50 0.61 0.04; Ga -2.22 -0.92 -0.98; Ga -0.27 -2.17 1.55; O -1.02 -0.82 -2.36; O 1.63 -1.56 1.60; O -1.76 -2.16 0.28; Zn -1.89 1.10 2.21; Ga -2.09 2.41 -0.62; Ga 2.81 -1.73 0.12; O 2.12 1.45 2.14", "imaginary_wavenumber_cm⁻¹": 107}, "end": {"hydrogen_is": "H on metal", "hydrogen": [{"nearest_O_Å": 2.421, "its_metals": "In at 1.77 Å (4 O), Ga at 2.04 Å (4 O)", "Bader_charge_e": -0.43}]}, "end_over_the_start_eV": {"r²SCAN": 0.87, "HSE06": 0.85, "DD-PBE0": 0.86, "HISS": 0.94, "HSE06, relaxed": 0.86}, "barrier_eV": {"r²SCAN": 1.81, "HSE06": 1.88, "DD-PBE0": 1.9, "HISS": 2.05, "HSE06, relaxed": 1.88}, "barrier's_range_across_methods": {"eV": 0.23, "percent_of_their_mean": 12}, "zero-point_change_eV": -0.06, "rates": {"100 °C": {"prefactor_THz": 22.0, "log10_of_the_rate_per_second": {"r²SCAN": -11.1, "HSE06": -12.0, "DD-PBE0": -12.4, "HISS": -14.3, "HSE06, relaxed": -12.1}, "range_in_decades": 3.2, "H's_rate_over_D's": 1.1}, "250 °C": {"prefactor_THz": 17.0, "log10_of_the_rate_per_second": {"r²SCAN": -4.2, "HSE06": -4.8, "DD-PBE0": -5.1, "HISS": -6.5, "HSE06, relaxed": -4.9}, "range_in_decades": 2.3, "H's_rate_over_D's": 1.1}, "400 °C": {"prefactor_THz": 15.0, "log10_of_the_rate_per_second": {"r²SCAN": -0.4, "HSE06": -0.9, "DD-PBE0": -1.1, "HISS": -2.2, "HSE06, relaxed": -0.9}, "range_in_decades": 1.8, "H's_rate_over_D's": 1.1}}}]}], "note_on_the_runs": "A run of rough relaxations has up to four, with the time of all and the steps of the longest.", "run_times": ["rough r²SCAN relaxations of a search, in our DFT code, 24 runs (172 atoms): 56 to 676 s each on 8 vCPUs (AMD EPYC).", "rough r²SCAN bands, with their saddles and descents, in our DFT code, 79 runs (172 atoms): 144 to 2,307 s each on 8 vCPUs (AMD EPYC, Intel Xeon).", "r²SCAN saddle search and single point, in our DFT code, 6 runs (172 atoms): 305 to 422 s each on 8 vCPUs (AMD EPYC, Intel Xeon).", "single points in HSE06, DD-PBE0, HISS, with the search for lower states, in our DFT code, 10 runs (172 atoms): 39 to 64 s each on one H200.", "HSE06 saddle search and single point, in our DFT code, 5 runs (172 atoms): 28 to 39 s each on one H200.", "r²SCAN relaxation and single point, in our DFT code, 5 runs (172 atoms): 255 to 294 s each on 8 vCPUs (AMD EPYC).", "HSE06 relaxation and single point, in our DFT code, 5 runs (172 atoms): 22 to 28 s each on one H200.", "the whole cell's rough r²SCAN force constants, by finite differences, in our DFT code, 7 runs (172 atoms): 165 to 231 s each on one H200.", "the whole cell's rough r²SCAN force constants, by finite differences, in our DFT code (172 atoms): 218 s on one H100.", "single points in r²SCAN, HSE06, DD-PBE0, HISS, with the search for lower states, in our DFT code, 3 runs (172 atoms): 48 to 57 s each on one H100."]}